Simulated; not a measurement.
{"formula": "MgHgSi2P4", "space_group": "I-4", "property": "point defect", "of": {"defect": "As on Si's site", "site": ["Si", "2d", 0, 0.5, 0.75]}, "method": {"name": "HSE06 supercell at one k-point, with the atoms held where r²SCAN left them after a search in PBEsol, and corrected for its size", "program": "VASP 6.6.1, with our DFT code for the band gap and the permittivities, and pydefect 0.10.1 for the correction"}, "notes": ["Charges from +1 to −1 were calculated, in a supercell of 48 atoms whose images lie 10.4 Å apart. There, at one mean-value k-point, away from Γ, VASP relaxed twelve defect structures with PBEsol, and then, with r²SCAN, the best at each charge that the defect held. A relaxation stops, often at its first step in the second functional, once it is predicted to gain under 4 meV more in the first or 8 meV in the second, and that gain is counted. One that runs out of steps may have up to 50 meV left. The size correction (after Kumagai and Oba) uses a static permittivity of 12.2 to 13.0 by axis. Of two sites it is on the one that is lowest at a charge of +1, by 0.03 eV in PBEsol. Its other charges were started only there, and on another site its levels may differ.", "VASP then ran HSE06 on three of the defect's structures and on the perfect cell, with the atoms held. Those are the states that were stable in r²SCAN or might become so, and the hybrid hasn't tested any other charge. The valence-band top is the perfect cell's highest level, moved by r²SCAN's step from its k-point to the true top, and the gap of 2.2 eV is HSE06's by our DFT code. These values leave out spin–orbit coupling, which hardly changes the ground state's gap.", "Only the nearest neighbours are listed, so longer bonds may be left out.", "The remaining notes are on the crystal's structure and ground state.", "The gap in r²SCAN is typically 20 to 30% too narrow, by our tests."], "caution": "Some of these results are doubtful; see the notes after them.", "values": {"host_band_gap_eV": 2.2, "stable_charges": [1, 0, -1], "transition_levels": [{"charges": "+1/0", "above_valence_band_eV": 1.72, "below_conduction_band_eV": 0.48}, {"charges": "0/-1", "above_valence_band_eV": 1.9, "below_conduction_band_eV": 0.3}]}, "structure": {"cell": {"a": 5.675, "c": 10.427}, "sites": [["Mg", "2a", 0, 0, 0], ["Hg", "2c", 0, 0.5, 0.25], ["Si", "2b", 0, 0, 0.5], ["Si", "2d", 0, 0.5, 0.75], ["P", "8g", 0.2064, 0.7467, 0.6231]], "relaxed_in": "r²SCAN", "starting_structure": "a calculated one from the Open Quantum Materials Database"}, "ground_state": {"method": "r²SCAN", "program": "our DFT code", "energy_above_hull_meV_per_atom": 0, "magnetic_order": "none"}, "notes_on_the_results": {"notes": ["As the Fermi level rises through the gap, the defect's charge goes from +1 to 0, then −1. (+1/0) lies 1.72 eV above the valence-band top and 0.48 eV below the conduction-band bottom. (0/−1) lies 1.90 eV above the valence-band top and 0.30 eV below the conduction-band bottom.", "Counting from the valence-band top, the study from r²SCAN's energies, in the same gap, has (+1/0) at 1.60 eV; (0/−1) at 1.86 eV.", "At a charge of +1, it has 4 P at 2.34 Å, where Si had 4 P at 2.25 Å. At a charge of 0, with one unpaired electron and 79% of the atoms' spin on four P and one As, it has 4 P at 2.40 Å, where Si had 4 P at 2.25 Å. At a charge of −1, it has 4 P at 2.38 to 2.52 Å, where Si had 4 P at 2.25 Å, and lies 0.3 Å off the site.", "The charge 0 is stable by only 0.09 eV, which is within this method's error, so it may not be stable at all."], "on_the_method": {"known_error": "Twenty donors' levels were 0.13 eV from measured ones on average, but the eight deeper than 0.1 eV were 0.3 off and the worst 1.2."}}, "run_times": {"this_property": ["Our DFT code, r²SCAN single point (8 atoms, 4×4×4 k-mesh): 7 s on 4 vCPUs (AMD EPYC).", "Our DFT code, HSE06 single point with band energies (8 atoms, 4×4×4 k-mesh, bands at 6 k-points): 59 s on 16 vCPUs (AMD EPYC).", "Our DFT code, r²SCAN single point with band energies (8 atoms, 5×5×5 k-mesh, bands at 4 k-points): 7 s on 4 vCPUs (AMD EPYC).", "Our DFT code, r²SCAN DFPT Γ-point phonons, permittivity and Born charges with their ground state (8 atoms, 5×5×5 k-mesh, further k-points of its own for the field's response): 32 s on 16 vCPUs (AMD EPYC).", "pydefect, finite-size charge corrections, 16 runs: 2 to 3 s each on 4 vCPUs, summing to 37 s.", "Its runs, timed or not, include those on the perfect crystal, and the semilocal search for the defect's structures."]}}